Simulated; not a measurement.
{"formula": "ScW3B4", "space_group": "Pmm2", "property": "orbital make-up of the electronic states", "method": {"name": "r²SCAN, with Löwdin's projections of the states", "program": "our DFT code", "known_error": "In our tests on 61 crystals, our DFT code and VASP agreed within 0.05 eV on a centre and 1 point on a share nine times in ten, but another choice of orbitals often changes a share by 10 to 60% of itself, and typically moves a centre by 0.1 eV, or by 0.3 for an early metal's d and 0.7 for a metal's p."}, "notes": ["Our DFT code projects the states on free atoms' orbitals, made orthogonal by Löwdin's method, and our own script averages over energy, so counts and shares are approximate.", "A shell's centre is the mean energy of the middle 80% of its filled states, over all its element's atoms, and its marks are the means around their 10% and 90% points. Its count includes its share of the bonds, so a formally empty shell has one too.", "Energies are from the Fermi level, and states are counted down to −17 eV. A shell may have gaps between its marks, so its centre is a mean and needn't be a level. Weight in a distant band can pull a mark far out, and the centre too.", "Densities of states are of both spins, and are converged to about 5%, except beside narrow peaks and in dips. Those at the Fermi level are averaged over about 0.1 eV, so beside a steep edge they take in its tail.", "The rest of the states lies in shells that aren't named, such as most elements' outer s, or in no orbital, as between the atoms. Most metals' empty p shells aren't projected on, so their neighbours' counts and shares take in part of that weight.", "The d shell of Sc is wide enough to take in part of the neighbours' states, so its weight in the filled states and at the Fermi level can be too high.", "These states are calculated without spin–orbit coupling, which would split W 5d."], "values": {"filled_shells": {"Sc 3d": {"electrons_per_atom": 2.0, "centre_eV": -2.95, "lower_mark_eV": -7.4, "upper_mark_eV": -0.8}, "W 5d": {"electrons_per_atom": 4.9, "centre_eV": -3.96, "lower_mark_eV": -8.1, "upper_mark_eV": -1.2}, "B 2p": {"electrons_per_atom": 2.6, "centre_eV": -5.37, "lower_mark_eV": -9.8, "upper_mark_eV": -2.5}}, "states_at_the_fermi_level_per_eV_per_atom": 0.21, "mean_states_per_eV_per_atom_in_ranges_from_the_fermi_level": {"−1.5 to 0 eV": 0.21, "−0.3 to 0 eV": 0.24, "0 to 0.3 eV": 0.28, "0 to 1.5 eV": 0.4}, "shares_at_the_fermi_level_percent": {"W 5d": 65, "Sc 3d": 18, "B 2p": 13, "the rest": 4}, "states_at_the_fermi_level_per_eV_per_atom_of_its_element": {"Sc 3d": 0.3, "W 5d": 0.37, "B 2p": 0.056}}, "structure": {"cell": {"a": 3.109, "b": 3.224, "c": 8.597}, "sites": [["Sc", "1a", 0, 0, 0], ["W", "1b", 0, 0.5, 0.5005], ["W", "1c", 0.5, 0, 0.7013], ["W", "1d", 0.5, 0.5, 0.2194], ["B", "1a", 0, 0, 0.295], ["B", "1b", 0, 0.5, 0.7855], ["B", "1c", 0.5, 0, 0.4159], ["B", "1d", 0.5, 0.5, 0.8963]], "relaxed_in": "r²SCAN", "starting_structure": "a calculated one, made by putting other elements into a structure from the Materials Project or the Crystallography Open Database and relaxing it with the learned potential PET-OMat"}, "ground_state": {"method": "r²SCAN", "program": "our DFT code", "energy_above_hull_meV_per_atom": 66, "magnetic_order": "none"}, "notes_on_the_results": {"notes": ["Within 1.5 eV of the Fermi level the density of states, per eV and atom and averaged over about 0.1 eV, is highest (0.56) at the upper end of that range. Within 1.5 eV of the Fermi level it is lowest (0.14) at −0.95 eV."]}, "run_times": {"this_property": ["Our DFT code, r²SCAN single point with density of states (8 atoms, 484 k-points, 3,360-point k-mesh for the density of states): 22 s on 16 vCPUs (AMD EPYC)."]}}